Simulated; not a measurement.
{"formula": "C16H34Cu2N8O2PtS4", "space_group": "P-1", "property": "relaxed structure and formation energy", "method": {"name": "r²SCAN+rVV10", "program": "dft", "known_error": "On molecular and organic crystals with hydrogen in our tests, none with a Hubbard U, it put 14 formation energies 0.1 eV per atom below their measured enthalpies, and made volumes 5% too small, on average. Its competing phases and elements may have used any of our builds. Put on one zero, their energies agreed within 0.13 meV per atom in nine of ten, but about one magnetic run in fifty ended in another state."}, "notes": ["The values with spin–orbit coupling rest on a further run, with no atom moved and the spins started along c. All the others leave it out.", "The hull is built from a list of measured and predicted phases of these elements, in the same method. Most of those were relaxed by a learned potential and then loosely by DFT, which in a few left the potential's cell as it was.", "In our tests the cohesive energies of 22 transition metals missed by 0.4 eV per atom on average, and a compound carries its elements' errors in proportion.", "The formation energy leaves out zero-point energy, which matters with so much hydrogen.", "An organic compound can lie far above the hull and still keep, since its bonds change only over high barriers.", "The groups are judged by their atoms' distances, and leave out bonds to metals.", "A label such as N1 counts that element's sites, in the structure's order.", "Our list of phases has no other structure of this formula, so none was compared.", "r²SCAN binds monovalent Cu in oxides too weakly against divalent Cu and the metal, by about 0.1 eV for each Cu atom in our test against measurement. So it makes Cu₂O unstable against CuO and Cu, though the real one is stable.", "Without a U, the gap in r²SCAN+rVV10 of a compound with moments on an open d shell can be several times too narrow.", "r²SCAN+rVV10 can choose the wrong magnetic order, or give one to a crystal that really has none."], "caution": "Some of these results are doubtful; see the notes after them.", "values": {"formation_energy_eV_per_atom": -0.133, "energy_above_hull_meV_per_atom": 211, "cohesive_energy_eV_per_atom": 4.22, "band_gap_eV": 1.54, "gap_is_direct": false, "least_direct_gap_eV": 1.8, "density_g_per_cm3": 2.08, "volume_Å3_per_atom": 9.77, "magnetic_order": "ferromagnetic", "kind_of_order_is_decided_in_this_method": false, "net_moment_μB_per_formula_unit": 2.0, "formation_energy_with_spin_orbit_eV_per_atom": -0.132, "band_gap_with_spin_orbit_eV": 1.54, "covalent_groups_of_non_metals_per_formula_unit": {"C6H16N2": 2, "CNS": 4, "OH": 2}, "dimensions_of_bonding": 1, "is_polar": false, "nearest_neighbours_Å": {"H–O": 0.97, "H–C": 1.09, "N–C": 1.17, "C–S": 1.66, "Cu–O": 1.93, "Pt–S": 2.33}, "neighbours": {"N1 and N3": "3 C at 1.47 to 1.48 Å and 1 Cu at 2.04 to 2.10 Å", "N2": "1 C at 1.17 Å", "N4": "1 C at 1.17 Å and 1 Cu at 2.31 Å (C–N–Cu 120°)", "H1, H2, H3, H4, H5, H6, H7, H8, H9, H10, H11, H12, H13, H14, H16 and H17": "1 C at 1.09 to 1.10 Å", "H15": "1 O at 0.97 Å, facing 1 N at 2.02 Å (O–H···N 167°)", "Cu": "2 O at 1.93 and 1.96 Å and 3 N (1 at 2.04, 1 at 2.10 and 1 at 2.31 Å) [CuO₂N₃ square pyramid]", "Pt": "4 S (2 at 2.33 and 2 at 2.34 Å) [PtS₄ square]", "C1, C3, C6 and C8": "3 H at 1.09 to 1.10 Å and 1 N at 1.47 to 1.48 Å", "C2 and C4": "2 H at 1.09 to 1.10 Å (107 to 108° apart), 1 N at 1.48 Å and 1 C at 1.51 Å (N–C–C 109 to 110°)", "C5 and C7": "1 N at 1.17 Å and 1 S at 1.66 Å (N–C–S 174 to 179°)", "O": "1 H at 0.97 Å and 2 Cu at 1.93 and 1.96 Å (Cu–O–Cu 98°)", "S1 and S2": "1 C at 1.66 Å and 1 Pt at 2.33 to 2.34 Å (C–S–Pt 105 to 107°)"}, "shortest_distances_of_other_pairs_Å": {"Cu–Cu": 2.92}, "lowest_mixture_of_other_formulas": [{"formula": "(NH4)2S", "space_group": "Fm-3m", "share_of_atoms": 0.274, "formation_energy_eV_per_atom": -0.377, "structure_is_from": "OQMD"}, {"formula": "C", "share_of_atoms": 0.229}, {"formula": "NH3·H2O", "space_group": "Pbca", "share_of_atoms": 0.209, "formation_energy_eV_per_atom": -0.675}, {"formula": "NH3", "space_group": "P2_13", "share_of_atoms": 0.159, "formation_energy_eV_per_atom": -0.365, "structure_is_from": "the Materials Project"}, {"formula": "CH4", "space_group": "I-43m", "share_of_atoms": 0.05, "formation_energy_eV_per_atom": -0.258, "structure_is_from": "the Materials Project"}, {"formula": "Cu3S2", "space_group": "P-42_1m", "share_of_atoms": 0.05, "formation_energy_eV_per_atom": -0.267, "structure_is_by_analogy": true}, {"formula": "PtS", "space_group": "P4_2/mmc", "share_of_atoms": 0.03, "formation_energy_eV_per_atom": -0.518, "structure_is_from": "the Materials Project"}], "energy_above_that_mixture_meV_per_atom": 211}, "structure": {"cell": {"a": 8.502, "b": 8.776, "c": 9.904, "alpha": 72.89, "beta": 68.71, "gamma": 89.32}, "sites": [["N", "2i", 0.171, 0.7062, 0.6121], ["N", "2i", 0.3117, 0.7264, 0.1826], ["N", "2i", 0.3763, 0.6366, 0.7859], ["N", "2i", 0.4309, 0.1712, 0.5919], ["H", "2i", 0.0272, 0.5, 0.6364], ["H", "2i", 0.046, 0.5615, 0.8366], ["H", "2i", 0.0676, 0.3184, 0.4057], ["H", "2i", -0.0087, 0.7612, 0.802], ["H", "2i", 0.1084, 0.64, 0.45], ["H", "2i", 0.0822, 0.932, 0.5529], ["H", "2i", 0.2261, 0.4139, 0.9118], ["H", "2i", 0.1823, 0.7154, 0.9492], ["H", "2i", 0.3165, 0.4964, 1.0155], ["H", "2i", 0.2498, 0.8879, 0.4016], ["H", "2i", 0.2956, 0.94, 0.5432], ["H", "2i", 0.2806, 0.8594, 0.7691], ["H", "2i", 0.4451, 0.4086, 0.8772], ["H", "2i", 0.3629, 0.3518, 0.259], ["H", "2i", 0.3854, 0.5851, 0.3457], ["H", "2i", 0.4397, 0.1641, 0.3166], ["H", "2i", 0.4821, 0.26, 0.1193], ["Cu", "2i", 0.3983, 0.6007, 0.5857], ["Pt", "1a", 0, 0, 0], ["C", "2i", 0.0522, 0.6266, 0.5709], ["C", "2i", 0.0969, 0.6873, 0.7768], ["C", "2i", 0.2018, 0.8776, 0.5222], ["C", "2i", 0.2327, 0.7332, 0.8263], ["C", "2i", 0.2931, 0.1806, 0.6718], ["C", "2i", 0.3386, 0.4791, 0.905], ["C", "2i", 0.2891, 0.8541, 0.1178], ["C", "2i", 0.4669, 0.2794, 0.2275], ["O", "2i", 0.3943, 0.5063, 0.4341], ["S", "2i", 0.0958, 0.2064, 0.7691], ["S", "2i", 0.2607, 0.0351, 0.0222]], "relaxed_in": "r²SCAN+rVV10", "before_relaxation": {"source": "a measured one from the Crystallography Open Database", "space_group": "P-1", "cell": {"a": 8.534, "b": 9.26, "c": 10.366, "alpha": 69.45, "beta": 68.16, "gamma": 86.48}, "sites": [["N", "2i", 0.191, 0.7243, 0.579], ["N", "2i", 0.3323, 0.7218, 0.153], ["N", "2i", 0.3704, 0.6323, 0.7717], ["N", "2i", 0.3835, 0.1711, 0.58], ["H", "2i", 0.0322, 0.5415, 0.6352], ["H", "2i", 0.0348, 0.6534, 0.8006], ["H", "2i", 0.0366, 0.2988, 0.4295], ["H", "2i", 0.0819, 0.8399, 0.6934], ["H", "2i", 0.1082, 0.6381, 0.4612], ["H", "2i", 0.14, 0.9314, 0.4587], ["H", "2i", 0.1885, 0.4572, 0.9017], ["H", "2i", 0.2027, 0.7171, 0.8824], ["H", "2i", 0.2732, 0.5072, 0.9907], ["H", "2i", 0.2963, 0.8621, 0.3689], ["H", "2i", 0.3142, 0.9341, 0.4773], ["H", "2i", 0.3153, 0.8618, 0.7188], ["H", "2i", 0.3722, 0.4079, 0.8937], ["H", "2i", 0.3989, 0.4097, 0.2224], ["H", "2i", 0.4037, 0.59, 0.3408], ["H", "2i", 0.4141, 0.2335, 0.3091], ["H", "2i", 0.4933, 0.2999, 0.1341], ["Cu", "2i", 0.4008, 0.6005, 0.5791], ["Pt", "1a", 0, 0, 0], ["C", "2i", 0.0629, 0.644, 0.5593], ["C", "2i", 0.1173, 0.7378, 0.7286], ["C", "2i", 0.2394, 0.8771, 0.4608], ["C", "2i", 0.2563, 0.7602, 0.7756], ["C", "2i", 0.2601, 0.183, 0.6679], ["C", "2i", 0.2938, 0.4889, 0.8997], ["C", "2i", 0.3048, 0.844, 0.0927], ["C", "2i", 0.4705, 0.3235, 0.2231], ["O", "2i", 0.4209, 0.5373, 0.4172], ["S", "2i", 0.077, 0.2155, 0.7838], ["S", "2i", 0.2689, 0.0228, 0.0006]]}}, "measured": ["The calculation began from the structure of COD 1566132 (Savard et al., Canadian Journal of Chemistry, 2014, doi:10.1139/cjc-2014-0186)."], "notes_on_the_results": {"notes": ["DFT reaches this structure both by itself and after a learned potential has taken the relaxation's first steps. No distortion of lower symmetry was looked for, except any that an order of spins or orbitals brings, so the crystal may be unstable against one.", "Another state ties with parallel spins, which are shown by convention.", "The crystal's relaxation moved far from the starting structure.", "Its volume ends 8% smaller than in the measured structure from which it began. The calculation leaves out thermal and zero-point expansion.", "Through its 3 N and 2 O, Cu shares an edge with 1 Cu. Through its 4 S, Pt shares no corner. That count leaves out C.", "The strongest bonds, judged by their lengths, form chains, and the shortest contact between those is N–H at 2.02 Å. Between atoms other than H it is N–O at 2.97 Å.", "The formation energy is relative to N₂ molecules, H₂ molecules, fcc Cu, fcc Pt, graphite, O₂ molecules and orthorhombic S₈.", "The magnetic order is undecided, since the lowest states are too close to rank with confidence.", "The gap depends on the order: in r²SCAN+rVV10 and on the same k-points, another state, with opposed spins and no net moment, has a gap that is 0.06 eV wider.", "The band gap runs from the top of the valence bands at the zone-boundary point k = (0.5, 0, 0.5) in the majority spin to the bottom of the conduction bands at the zone-boundary point k = (0.5, 0, 0.5) in the other. The least direct gap within one spin lies at the zone-boundary point k = (0, 0.5, 0.5). Here k is in the reciprocal axes of the conventional cell."]}, "run_times": {"relaxation_and_ground_state": ["The learned potential PET-MAD, first guess at the structure, which DFT may not use (67 atoms): 61 s on 4 vCPUs (AMD EPYC).", "r²SCAN+rVV10 single point, 30 runs: from 10 s (67 atoms, 12 k-points, light settings) to 1.7 min (134 atoms, 32 k-points, spin-polarised, light settings) on 16 vCPUs, summing to 15 min.", "r²SCAN+rVV10 relaxation, 11 runs (spin-polarised): from 23 s (67 atoms, 18 k-points, 2 steps) to 4.2 min (134 atoms, 8 k-points, 13 steps) on 16 vCPUs (AMD EPYC), summing to 22 min.", "r²SCAN+rVV10 single point with band energies, 3 runs (67 atoms, spin-polarised): from 34 s (12 k-points, bands at 16 k-points) to 2.0 min (96 k-points, bands at 76 k-points) on 16 vCPUs (AMD EPYC), summing to 4.3 min.", "r²SCAN+rVV10+SOC single point with band energies (67 atoms, 12 k-points, bands at 16 k-points): 7.1 min on 16 vCPUs (AMD EPYC).", "Together these used 13 vCPU-hours."]}}